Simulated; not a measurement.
{"formula": "PtO2", "space_group": "P-3m1", "property": "large polarons", "method": {"name": "r²SCAN+rVV10, by Fröhlich's model and Feynman's solution of it, from the band masses, the Born charges and the vibrations at Γ, with the response to a field in r²SCAN", "program": "dft", "known_error": "In our tests on six simple semiconductors and halides, the electrons' coupling lay within 20% of the value that follows from measurements in five (listed by Devreese, arXiv:cond-mat/0004497) and was half of it in CuCl (whose measured phonon we took from memory), and holes, edges of d or f bands and compounds of Pb, Bi or Po weren't tested."}, "notes": ["Spin–orbit coupling is left out. Where an edge is made of the levels of Pt, other than s levels, it can change that carrier's mass severalfold, and the other values change with the mass.", "Masses are in electron masses, at the polar phonons' energy from each band edge, and α is the Fröhlich coupling. The model leaves out short-range forces, which can trap a carrier whatever its α.", "Here k is in the reciprocal vectors of the cell that is given.", "The remaining notes are on the crystal's structure and ground state.", "A real form can lie above another if it is made at high pressure or temperature. DFT can also misrank two forms, as r²SCAN puts rutile above anatase, and hcp Co above bcc.", "In our tests on compounds of Rh, Ir, Pd, Pt or Au with oxygen or a halogen, the gap in r²SCAN+rVV10 was typically 30 to 50% narrower than HSE06's, which may itself be too wide."], "caution": "Some of these results are doubtful; see the notes after them.", "values": {"electron_frohlich_coupling": 0.35, "electron_polaron_binding_meV": 28, "electron_polaron_mass_m_e": 0.99, "hole_frohlich_coupling": 0.598, "hole_polaron_binding_meV": 47, "hole_polaron_mass_m_e": 2.7, "mean_longitudinal_polar_phonon_meV": 79}, "structure": {"cell": {"a": 3.122, "c": 4.024}, "sites": [["Pt", "1a", 0, 0, 0], ["O", "2d", "1/3", "2/3", 0.2308]], "relaxed_in": "r²SCAN+rVV10", "starting_structure": "a calculated one from the Materials Project"}, "ground_state": {"method": "r²SCAN+rVV10", "program": "dft", "energy_above_hull_meV_per_atom": 69, "magnetic_order": "none"}, "notes_on_the_results": {"notes": ["ε∞ is 7.96 and ε₀ is 10.3, and 1/ε∞ − 1/ε₀, as a mean over directions, is 0.0269. The longitudinal polar modes that screen most lie at about 78 meV.", "Electrons, at a point near k = (0, 0.35, 0.32): the conductivity mass is 0.93, and α uses ⟨√m⟩² = 0.98. Summed over the polar modes, α is 0.35, and with a mean phonon of 79 meV the length √(ħ/2mω) is 7.0 Å. The polaron is bound by 27.7 meV, and its mass is 0.99.", "Holes, at a point near k = (0.03, 0.13, 0.47): the conductivity mass is 2.3, and α uses ⟨√m⟩² = 2.9. Summed over the polar modes, α is 0.60, and with a mean phonon of 79 meV the length √(ħ/2mω) is 4.1 Å. That is only a few atomic spacings, so the model's values are rough. The polaron is bound by 47.4 meV, and its mass is 2.7. With the band's anisotropy, the coupling is taken to add to the polaron's mass as α = 0.78 would in a round band. By direction and band, the masses run from about 0.99 to 7.6 or more, so one mass stands for them only roughly.", "The remaining notes are on the crystal's structure and ground state.", "The crystal lies 69 meV per atom above another structure of this formula, a measured one (COD 1530633) in space group Pnnm."]}, "run_times": {"this_property": ["r²SCAN+rVV10 finite-difference Γ-point phonons with their ground state (3 atoms, 525 k-points): 12 s on 4 vCPUs (Intel Xeon).", "r²SCAN DFPT permittivity and Born charges with their ground state (3 atoms, 525 k-points, further k-points of its own for the field's response): 11 s on 4 vCPUs (AMD EPYC).", "r²SCAN+rVV10 single point with band energies, 4 runs (3 atoms, 288 k-points): from 4 s (bands at 1 k-point) to 7 s (bands at 393 k-points) on 4 vCPUs (AMD EPYC), summing to 22 s.", "Together these used 3.0 vCPU-minutes."]}}